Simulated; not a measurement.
{"material": "amorphous Fe₇₀B₂₄Co₆", "nominal_atomic_percent": {"B": 24.0, "Co": 6.0, "Fe": 70.0}, "how_its_cells_were_made": "The learned potential PET-OMat-S 1.0 cooled 4 melts of about 100 atoms (starting temperature 2400 to 2600 K) at 67 to 73 K/ps, with its pressure corrected to DFT's, to 45% of their starting temperature, and then to 300 K in a few ps. VASP, in r²SCAN at one k-point, with collinear spin from a ferromagnetic start, then relaxed each glass's atoms and volume at 0 K. So fast a quench leaves more disorder than a real glass has, and the composition may really crystallise or unmix.", "cell": "Number 4 of 4. One cell's values scatter about the glass's.", "atoms_in_the_cell": {"B": 24, "Co": 6, "Fe": 70}, "structure": {"method": "A learned potential's quench, relaxed in r²SCAN by VASP.", "cubic_cell_side_angstrom": 10.086, "positions_angstrom": {"B": [[5.55, 10.07, 9.04], [9.4, 8.34, 9.16], [2.39, 9.34, 7.5], [8.79, 10.01, 9.35], [8.72, 1.38, 3.15], [1.93, 7.95, 3.73], [0.8, 6.44, 6.1], [1.95, 1.95, 9.13], [3.05, 4.75, 4.68], [8.38, 4.31, 5.98], [6.53, 7.18, 1.3], [0.48, 2.32, 5.51], [2.32, 6.15, 8.5], [5.26, 5.12, 3.25], [7.31, 4.73, 9.09], [1.9, 3.47, 1.64], [9.1, 2.75, 6.29], [9.93, 0.94, 1.92], [4.32, 7.33, 6.33], [6.6, 3.29, 8.3], [3.44, 8.86, 3.52], [1.86, 9.18, 0.53], [6.9, 6.64, 5.25], [6.51, 0.55, 5.0]], "Co": [[0.32, 4.41, 5.88], [0.25, 7.43, 2.54], [9.95, 9.35, 0.79], [6.51, 6.47, 9.53], [8.72, 3.66, 8.09], [2.48, 2.86, 5.6]], "Fe": [[7.21, 1.29, 9.03], [2.69, 7.42, 1.77], [3.75, 6.77, 3.92], [6.97, 2.58, 6.28], [8.99, 1.08, 7.51], [1.6, 1.34, 1.0], [5.16, 8.78, 4.98], [2.81, 0.38, 4.79], [7.21, 3.15, 0.38], [2.88, 1.33, 7.33], [9.21, 5.43, 3.4], [2.57, 8.2, 5.77], [0.58, 5.28, 8.03], [4.56, 3.32, 4.4], [3.22, 4.77, 2.61], [8.93, 3.15, 4.26], [4.87, 6.04, 1.37], [1.49, 9.59, 2.64], [4.46, 9.21, 7.41], [4.44, 6.28, 8.19], [7.36, 7.17, 3.25], [7.21, 8.72, 8.77], [9.12, 9.33, 3.02], [3.37, 0.3, 9.41], [2.87, 8.01, 9.15], [1.44, 6.06, 4.21], [0.91, 7.77, 7.61], [9.65, 1.85, 9.78], [3.54, 9.91, 1.62], [9.6, 3.1, 1.95], [5.19, 4.33, 9.59], [7.23, 9.08, 0.99], [0.9, 10.03, 8.78], [4.84, 1.39, 5.87], [5.1, 5.72, 5.44], [5.32, 3.32, 2.02], [5.0, 8.33, 10.08], [3.02, 2.09, 2.83], [2.84, 3.91, 8.21], [3.5, 2.75, 0.36], [2.74, 5.73, 6.46], [1.27, 3.75, 3.71], [1.02, 3.68, 9.89], [6.81, 2.23, 3.63], [8.91, 8.83, 7.13], [0.88, 5.32, 1.74], [6.65, 0.06, 6.97], [5.52, 1.03, 0.95], [0.79, 2.6, 7.58], [8.64, 0.8, 5.17], [5.2, 8.36, 2.43], [7.14, 5.09, 1.88], [6.95, 9.95, 3.16], [0.15, 8.35, 5.0], [6.33, 7.49, 7.01], [4.79, 3.8, 6.89], [0.81, 7.08, 9.99], [6.83, 5.13, 7.1], [8.62, 7.09, 0.94], [6.93, 4.66, 4.44], [9.05, 4.87, 0.23], [5.0, 1.88, 8.36], [0.9, 0.27, 6.25], [8.62, 6.53, 8.42], [0.68, 1.33, 3.78], [8.84, 6.37, 5.9], [8.0, 1.12, 1.29], [4.81, 0.68, 3.5], [7.62, 8.64, 5.12], [2.83, 5.34, 0.23]]}}, "density": {"method": "The volume that VASP's r²SCAN gave after the learned potential's quench.", "known_error": "Against 31 measured amorphous metals it was 3% high on average, and its root-mean-square error in a change was 9%.", "g_per_cm3": 7.32}}